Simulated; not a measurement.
{"formula": "Cs2NaTbCl6", "space_group": "Fm-3m", "property": "lattice thermal conductivity", "of": {"temperature_K": 600}, "method": {"name": "the phonons' Boltzmann equation with three-phonon, four-phonon and isotope scattering, and wave-like tunnelling between branches, on forces from r²SCAN+rVV10", "program": "Our DFT code, phono3py 4.13 and FourPhonon 1.3, with our own scripts for the force constants", "known_error": "In our tests near 300 K, some in PBEsol, crystals that were too anharmonic for this method or had imaginary modes came out at 0.3 to 4 times the measured value."}, "notes": ["The crystal is taken as perfectly ordered, and any mixing of its elements on one kind of site, as in a solid solution, would usually lower the conductivity, and greatly if their masses differ widely.", "Wavevectors q are in the reciprocal axes of the conventional cell.", "Our tests of these vibrations against measurement had no crystal with a partly filled 4f shell in the core.", "The remaining notes are on the crystal's structure and ground state.", "Tb is calculated as trivalent, with its 4f electrons held in the core, so their moment and levels are left out. Its PAW file is pslibrary's, regenerated with an added f projector that was set by agreement with VASP.", "The gap in r²SCAN+rVV10 is usually too narrow, but the 4f levels that are left out, above all Pr's and Tb's, can really lie inside a wide gap, and make the real one narrower still."], "caution": "Some of these results are doubtful; see the notes after them.", "values": {"conductivity_W_per_m_K": null}, "structure": {"cell": {"a": 10.658}, "sites": [["Cs", "8c", 0.25, 0.25, 0.25], ["Na", "4a", 0, 0, 0], ["Tb", "4b", 0.5, 0.5, 0.5], ["Cl", "24e", 0.2535, 0, 0]], "relaxed_in": "r²SCAN+rVV10", "starting_structure": "a calculated one from the Materials Project"}, "ground_state": {"method": "r²SCAN+rVV10", "program": "our DFT code", "energy_above_hull_meV_per_atom": 0, "magnetic_order_without_4f_moments": "none"}, "notes_on_the_results": {"notes": ["The conductivity isn't settled, since in displacements as large as thermal motion's at 600 K the cubic forces are 37.4% of the harmonic ones, and we trust force constants of the lattice at rest only up to 30%. The fitted force constants give no imaginary phonon.", "Its phonons' widths are on average 44.6% of their frequencies, counting none as over 100%, where we trust this perturbation theory only up to 8%. Without four-phonon scattering, whose calculated rates are unsure once they are so high, the mean width would be 16.7%. The solution itself came to 0.24 W/(m K), as a mean over directions. That and the figures below may be far off, and count as no values. In our tests, crystals that were too anharmonic mostly came out at 0.4 to 0.9 times their measured conductivities, but CuI at 4 times. The force constants were fitted to the forces in 52 randomly displaced supercells, with Born charges found by perturbation theory in our DFT code with r²SCAN.", "The heat capacity is 1.35 MJ/(m³ K). In displacements as large as classical thermal motion's, the cubic forces are 37% of the harmonic ones. The strongest bonds set that figure, which says little of a loosely held atom. Over all the modes, most of which carry little heat, the phonons' widths are on average 44.6% of their frequencies, and would be 16.7% without four-phonon scattering. Four-phonon collisions make 47% of the scattering of those that carry the heat.", "Half of the heat is carried by phonons below 32 cm⁻¹, and nine tenths below 182, in a spectrum that reaches 304 and whose widest gap runs from 193 to 240. Half is carried by free paths of over 0.80 nm, in modes that hold 1.6% of the heat capacity. Half is carried by phonons that are faster than 1.5 km/s, and half by those that live longer than 0.58 ps. These medians follow whichever modes still carry the heat, so more scattering can raise them.", "By frequency, in steps of 25 cm⁻¹ from zero, the shares of the heat are 38, 28, 11, 1, 5, 1, 1, 10, 0 and 1%, with 4% above 250. By branch, counted from the lowest at each wavevector, the first 6 carry 23, 28, 5, 3, 2 and 3%, and the other 24 together 35%.", "These are the 8 modes with the largest shares of the heat on this mesh of 729 wavevectors, each with its number of equivalent wavevectors, its frequency, speed and lifetime, and their joint share: branch 2 at q = (1/9, 1/9, 1/9), ×8, 13 cm⁻¹, 2.0 km/s, 4.6 ps, 6.7%; branch 1 at q = (1/9, 1/9, 1/9), ×8, 13 cm⁻¹, 2.0 km/s, 4.6 ps, 6.7%; branch 2 at q = (1/3, 1/9, 1/9), ×24, 22 cm⁻¹, 1.8 km/s, 1.7 ps, 4.2%; branch 2 at q = (2/9, 2/9, 0), ×12, 21 cm⁻¹, 1.8 km/s, 2.9 ps, 3.9%; branch 3 at q = (1/9, 1/9, 1/9), ×8, 19 cm⁻¹, 3.1 km/s, 0.91 ps, 3.1%; branch 1 at q = (1/3, 1/9, 1/9), ×24, 20 cm⁻¹, 1.6 km/s, 1.5 ps, 3.0%; branch 2 at q = (2/9, 0, 0), ×6, 12 cm⁻¹, 1.7 km/s, 3.4 ps, 2.4%; branch 1 at q = (2/9, 0, 0), ×6, 12 cm⁻¹, 1.7 km/s, 3.4 ps, 2.4%. The modes nearest Γ also stand for the longer waves that the mesh misses, so their shares, and those of the lowest frequencies, depend on the mesh. The four-phonon rates are sampled at random, so the lifetime and share of a mode that is scattered mostly that way can be far off.", "It would be 57% higher without four-phonon scattering, the same with one isotope of each element, and the same by relaxation times, which treat every collision as resisting the flow. Tunnelling between modes gives 69% of it, or 0.16 W/(m K), which is left out of the shares of the heat above. Our own correction for the longest sound waves, which phono3py's mesh samples poorly, gives 4% of the conductivity. In grains of 100 nm, whose walls scatter every phonon, it is 0.24 W/(m K), or 100% as much. Of the heat in those grains, tunnelling aside, half is carried below 32 cm⁻¹ and nine tenths below 183, and the lowest three branches carry 55%. Tunnelling isn't calculated again for the mean values without four-phonon scattering, with one isotope of each element and in grains, but is held at 0.16 W/(m K).", "By the fitted force constants, the lowest optical mode at Γ is 20 cm⁻¹, with 100% of its kinetic energy on Cl; and the lowest mode of the waves that double the cell, at X, is 25 cm⁻¹, moving the atoms mostly across the wavevector, with 100% of its kinetic energy on Cl. Under 40 cm⁻¹ the fit can be off by tens of cm⁻¹, and can hide a weak instability.", "At 600 K its phonons are strongly damped. Heat then also shifts their frequencies, which is left out, and can change the value by a third or more. The 4f levels of Tb, which scatter phonons and hold heat in a real crystal, are left out.", "A separate calculation of its harmonic spectrum, by frozen waves, found no imaginary mode at its own wavevectors."]}, "run_times": {"this_property": ["Drawing of randomly displaced supercells: 1 s on 4 vCPUs (AMD EPYC).", "Our DFT code, r²SCAN+rVV10 single point, 38 runs: from 13 s (40 atoms, 2 k-points) to 28 s (50 atoms, 2 k-points) on 4 vCPUs (AMD EPYC), summing to 13 min.", "Our DFT code, r²SCAN+rVV10 single point, 18 runs: from 8 s (40 atoms, 4 k-points) to 20 s (50 atoms, 2×2×2 k-mesh) on 16 vCPUs (AMD EPYC), summing to 3.6 min.", "Our DFT code, r²SCAN DFPT permittivity and Born charges with their ground state (10 atoms, 3×3×3 k-mesh, 4×4×4 k-mesh for the field's response in a reduced basis, 8×8×8 k-mesh for the sum of the electric susceptibility): 2.5 min on 4 vCPUs (AMD EPYC).", "phono3py and FourPhonon, phonon Boltzmann transport with three-phonon scattering and randomly sampled four-phonon processes, after a fit of force constants to given forces (10 atoms, 729 three-phonon q-points): 44 s on 16 vCPUs (Intel Xeon).", "Together these used 2.2 vCPU-hours."]}}